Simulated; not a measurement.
{"fragment": "SiClI2", "formula": "SiClI2", "face": "NiSi(010)", "about": "Part of a network of reactions for the thermal atomic layer deposition of NiSi on itself. The slab was cut from the crystal at rev-vdW-DF2's lattice (a = 5.156, b = 3.364, c = 5.600 Å), and is 6.7 Å thick, with its lowest 40% of atoms held and Ni and Si outermost. In rev-vdW-DF2 its surface energy is 16% above that of the lowest face that was tried, (111), at chemical potentials midway between those of the film's equilibria with its two neighbouring solids. In rev-vdW-DF2's tests of this slab with Cl, CO and an adatom, a finer k-mesh than the energies' moved an energy of adsorption by up to 0.01 eV (0.9%), a wider cell (where the site was the same) by 0.05 eV (3.9%), and more held layers by 0.03 eV (2.3%), where the percentages are of those energies' mean size. Large adsorbates in the wide cell also shift the top atoms sideways, by up to 0.5 Å, which those tests don't cover. ", "method": "Plane-wave PAW DFT. rev-vdW-DF2 made the structures and vibrations, from starts that learned potentials proposed, and r²SCAN+rVV10, optB88-vdW and RPBE are single points on those structures. optB88-vdW is close kin to rev-vdW-DF2, so their agreement shows little, and RPBE has no dispersion, so it binds large fragments too weakly. A star marks what is adsorbed. Each fragment is alone in its cell on a clean face, where a film that grows is crowded and rough. Energies are electronic, with no zero-point energy unless they say so. The slab is Ni40Si40, with its lowest 32 atoms held, in a cell of 1.16 nm² by 22.5 Å, with a dipole correction. Its k-mesh is 2×2 shifted for structures and 3×3 shifted for energies, which are extrapolated from a Gaussian smearing of 0.2 eV. Each energy had a search for lower electronic states. rev-vdW-DF2's also tested for a magnet, and the other methods have spin only where it found one. Free molecules and solids were relaxed in rev-vdW-DF2 too, in cells and meshes of their own, and each method has one cutoff for them and the slab. Atoms count as bonded within 1.22 times the sum of their covalent radii plus 0.1 Å, and hollows of different stacking aren't told apart. Wavenumbers are with the slab held still, so by the reduced mass the stretch of a bond to one of its atoms is too low, by up to about half where that atom is much the lighter.", "search": "The learned potential PET-MAD relaxed 112 starts, which were made by docking it at random sites. It then tried 64 changes to the lowest. Another learned potential relaxed 144 more starts. DFT relaxed 5 of the proposed structures.", "known_errors": ["Against 9 binding energies of H, O and small molecules on Ru, Rh and Ir, derived from measurements, the mean absolute error was 0.33 eV (29% of the mean size) in rev-vdW-DF2, 0.49 (43%) in r²SCAN+rVV10, 0.33 (29%) in optB88-vdW and 0.29 (25%) in RPBE. In rev-vdW-DF2, all of them were too strong. RPBE's error is mostly that of NH₃ and two alkanes, which it binds too weakly or not at all. In rev-vdW-DF2, 7 differences between them of over 0.2 eV (0.61 on average) were 25% off, and 100% had the right sign. So rev-vdW-DF2 missed our pass mark (0.2 eV and 25%, with differences under 50% off and 85% right in sign). Trends between faces are barely tested. No measured case had a halogen, a precursor or a large ligand, or was on Mo or a compound.", "A random 75 early fragments were searched again, about three times as hard and from another seed. In rev-vdW-DF2 that found a state over 0.1 eV lower (3% of a mean formation energy) in 6 of them, by at most 0.8 eV. The larger ones among them had had about 50 to 65 starts on PET-MAD, where later ones have 112."], "first_starts_that_became_something_else_on_PET-MAD": {"SiClI* + I*": 23, "SiCl* + 2 I*": 13, "SiI* + Cl* + I*": 11, "SiI2* + Cl*": 2, "others": 1}, "formation_energy_eV": {"reaction": "HCl(g) + SiH4(g) + 2 HI(g) → SiClI2* + 3.5 H2(g)", "rev-vdW-DF2": -3.74, "r²SCAN+rVV10": -3.95, "optB88-vdW": -3.81, "RPBE": -2.33, "range": "1.62 eV, 47% of their mean size (0.21 eV without RPBE)", "signs": "agree"}, "in_rev-vdW-DF2": {"bonded": "Si to 1 Si; I to 1 Ni (×2)", "bonds_to_the_slab_Å": {"Si2–Si(s)": [2.34], "I3–Ni(s)": [2.7], "I4–Ni(s)": [2.86]}, "own_bonds_Å": {"Cl1–Si2": 2.07, "Si2–I3": 2.55, "Si2–I4": 2.56}, "bader_charge_e": -0.3, "bader_charges_e": {"Cl1": -0.73, "Si2": 1.09, "I3": -0.32, "I4": -0.34}, "work_function_eV": {"clean": 5.01, "with_it": 4.76}, "d_band_centre_of_the_bonded_atoms_when_clean_eV": -1.77, "largest_move_of_a_slab_atom_Å": 0.22, "wavenumbers_cm-1": "22 35 39 58 62 81 89 107 157 301 346 511", "poses_and_their_eV_above_it_on_the_structures_mesh": [["Si to 1 Si; I to 1 Ni (×2)", 0.0], ["Si to 1 Ni; I to 1 Ni; I to 1 Si", 0.03], ["Cl to 1 Ni; Si to 1 Si; I to 1 Ni and 1 Si; I to 1 Ni and 2 Si", 0.04], ["Si to 1 Si; I to 1 Ni (×2)", 0.07]], "structure_Å": "Cl1 0.00 0.00 3.60; Si2 -0.93 -1.18 2.17; I3 -3.42 -1.08 2.69; I4 -0.14 -3.57 2.59; Si(s) -0.34 -0.72 -0.04; Ni(s) -4.03 -1.60 0.10; Ni(s) 1.05 -4.17 0.07"}, "run_times": ["a search for a fragment's poses with the learned potential PET-MAD (84 atoms): 557 s on 16 vCPUs (AMD EPYC).", "relaxations with a learned potential, and not DFT (84 atoms): 13 s on one shared H100.", "rev-vdW-DF2 relaxation of a slab, 6 runs (80 to 84 atoms): 40 to 277 s each on 16 vCPUs (AMD EPYC, Intel Xeon).", "rev-vdW-DF2 single point on a slab, with a search for lower electronic states, 4 runs (80 to 84 atoms): 25 to 448 s each on 16 vCPUs (AMD EPYC, Intel Xeon).", "r²SCAN+rVV10 single point on a slab, with a search for lower electronic states, 2 runs (80 to 84 atoms): 243 to 318 s each on 16 vCPUs (Intel Xeon).", "optB88-vdW single point on a slab, with a search for lower electronic states, 2 runs (80 to 84 atoms): 48 to 61 s each on 16 vCPUs (AMD EPYC, Intel Xeon).", "RPBE single point on a slab, with a search for lower electronic states, 2 runs (80 to 84 atoms): 28 to 58 s each on 16 vCPUs (AMD EPYC, Intel Xeon).", "rev-vdW-DF2 force constants of an adsorbate by finite differences in the DFT code (84 atoms): 409 s on 16 vCPUs (AMD EPYC)."]}